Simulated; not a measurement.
{"formula": "Sb2S3", "space_group": "Pnma", "property": "the elastic constants, and the bulk, shear and Young's moduli", "method": {"name": "small strains, starting from the crystal as relaxed in BLYP", "program": "our DFT code", "run_in": "BLYP", "as_run": ["Our DFT code strained the relaxed crystal, in BLYP."], "by_quantity": ["elastic constant C₁₁, elastic constant C₁₂, elastic constant C₁₃, elastic constant C₃₃, elastic constant C₄₄, elastic constant C₆₆: BLYP; from a calculation that gave no moduli"], "in_general": "The cell is strained slightly along each independent direction, its atoms are relaxed, and the elastic constants are read from the stresses, in the ground state's own method and magnetic order. The moduli are Hill's means for a dense polycrystal at 0 K. They say how a perfect crystal gives at first, and nothing of when it yields or breaks. Our DFT code, VASP or ABINIT gives the forces and stresses, and our own scripts fit the constants to them. Outside our DFT code they also relax the atoms, and they correct VASP's stress for its cutoff."}, "notes": ["Our DFT code strained the relaxed crystal, in BLYP."], "caution": "Some of these results are doubtful; see the notes after them.", "structure": {"cell": {"a": 14.293, "b": 3.951, "c": 11.759}, "sites": [["Sb", "4c", 0.0455, 0.25, 0.1676], ["Sb", "4c", 0.3814, 0.25, 0.9651], ["S", "4c", 0.0398, 0.25, 0.6214], ["S", "4c", 0.1757, 0.25, 0.3178], ["S", "4c", 0.3817, 0.25, 0.5574]], "relaxed_in": "BLYP", "starting_structure": "a measured one from the Crystallography Open Database"}, "values": {"bulk_modulus_in_GPa": null, "shear_modulus_in_GPa": null, "Young's_modulus_in_GPa": null}, "notes_on_the_results": {"notes": ["Elastic constants in GPa (atoms relaxed under strains of about 1%, x along a and y in the plane of a and b): C₁₁ = 1.7, C₁₂ = 1.4, C₁₃ = 1.4, C₂₂ = 59.8, C₂₃ = 7.4, C₃₃ = 10.9, C₄₄ = 12.5, C₅₅ = 2.3, C₆₆ = −1.2.", "The crystal is mechanically unstable, and has no moduli: the strain ε₆ lowers its energy. That strain's stiffness is so near zero that a small error could reverse this."], "on_the_method": {"caveats": ["The crystal is mechanically unstable, and has no moduli: the strain ε₆ lowers its energy. That strain's stiffness is so near zero that a small error could reverse this.", "Its layers, chains or molecules are all but unbound in this functional, so its volume probably depends on where the relaxation stopped."]}}, "run_times": {"this_calculation": ["Our DFT code, BLYP relaxation in a fixed cell for the elastic constants, 7 runs (20 atoms, 32 k-points): from 21 s (1 step) to 2.0 min (7 steps) on 16 vCPUs (Intel Xeon), summing to 7.7 min."]}}